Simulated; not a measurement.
{"formula": "Sc2Mg2Ti", "space_group": "I4/mmm", "property": "altermagnetism and spin splitting", "method": {"name": "r²SCAN", "program": "dft", "known_error": "Its classing of a given order agreed with a second analysis for all 137 antiferromagnets in our tests, so it is as sure as the calculated order and structure."}, "notes": ["In the calculated order, spins are opposed in all of the Ti–Ti pairs at 3.22 Å and in none at 4.56 Å. The real crystal's pattern can be another."], "caution": "The crystal's structure or ground state is in some doubt; see the notes after the results.", "values": {"is_altermagnet": false, "largest_spin_moment_within_a_sphere_μB": 1.1}, "structure": {"cell": {"a": 3.224, "c": 21.493}, "sites": [["Sc", "4e", 0, 0, 0.407], ["Mg", "4e", 0, 0, 0.2008], ["Ti", "2a", 0, 0, 0]], "relaxed_in": "r²SCAN", "starting_structure": "a calculated one from the Alexandria database"}, "ground_state": {"method": "r²SCAN", "program": "dft", "energy_above_hull_meV_per_atom": 14, "magnetic_order": "antiferromagnetic"}, "notes_on_the_results": {"notes": ["It isn't an altermagnet, since a translation takes one spin's atoms to the other's, which makes the two spins' bands the same at every k-point. None of the orders that were searched is one.", "The remaining notes are on the crystal's structure and ground state.", "Only some starts reach its moments, and DFT often gives such a metal moments that the real one lacks, so this one's may not be real."]}}